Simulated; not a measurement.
{"formula": "La2S3", "space_group": "Pnma", "property": "the elastic constants, and the bulk, shear and Young's moduli, in a hybrid", "method": {"name": "small strains in a hybrid, starting from the crystal as relaxed in PBE0", "program": "dft", "run_in": "PBE0", "as_run": ["The DFT code strained the relaxed crystal in PBE0. Its stresses are corrected for a coarse k-mesh by runs of r²SCAN."], "in_general": "The crystal is strained slightly along each independent direction, in the hybrid that relaxed it and its own magnetic order. Each cell's atoms are relaxed on a coarse k-mesh, and r²SCAN's change of stress on a fine one corrects for that, except in a magnetic or correlated insulator, or where a strain nearly closes r²SCAN's gap. The moduli are Hill's means at 0 K. The DFT code relaxes the crystal and each strained cell's atoms, and gives the stresses. Our own scripts combine them and fit the constants."}, "notes": ["The DFT code strained the relaxed crystal in PBE0. Its stresses are corrected for a coarse k-mesh by runs of r²SCAN."], "structure": {"cell": {"a": 7.596, "b": 4.147, "c": 15.881}, "sites": [["La", "4c", 0.1474, 0.25, 0.2043], ["La", "4c", 0.2644, 0.25, 0.9556], ["S", "4c", 0.0111, 0.25, 0.3904], ["S", "4c", 0.1449, 0.25, 0.7806], ["S", "4c", 0.3717, 0.25, 0.5671]], "relaxed_in": "PBE0", "starting_structure": "a measured one from the Crystallography Open Database"}, "values": {"bulk_modulus_in_GPa": 75, "shear_modulus_in_GPa": 36, "Young's_modulus_in_GPa": 93}, "notes_on_the_results": {"notes": ["Elastic constants in GPa (atoms relaxed under strains of about 1%, x along a and y in the plane of a and b): C₁₁ = 105, C₁₂ = 54.6, C₁₃ = 53.8, C₂₂ = 143, C₂₃ = 49.7, C₃₃ = 113, C₄₄ = 35.9, C₅₅ = 37.3, C₆₆ = 40.8.", "A polycrystal, by Hill's mean: bulk modulus 74.8 GPa, shear modulus 35.9 GPa, Young's modulus 92.8 GPa, Poisson's ratio 0.29.", "Held at PBE0's lattice and not its own, and with its atoms relaxed, r²SCAN gives a bulk modulus of 77.2 GPa and a shear modulus of 36.0 GPa."]}, "run_times": {"this_calculation": ["r²SCAN relaxation in a fixed cell for the elastic constants, 7 runs (20 atoms, 48 k-points): from 14 s (4 steps) to 31 s (5 steps) on 16 vCPUs, summing to 2.2 min.", "PBE0 relaxation in a fixed cell for the elastic constants, 6 runs (20 atoms, 8 k-points): from 23 s to 39 s (both of those: 4 steps) on 16 vCPUs, summing to 3.1 min.", "r²SCAN single point for the elastic constants, 12 runs (20 atoms): from 7 s (8 k-points) to 51 s (48 k-points) on 4 vCPUs (AMD EPYC), summing to 3.0 min.", "Together these used 96 vCPU-minutes."]}}